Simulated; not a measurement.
{"formula": "Co(H2PO2)Cl·H2O", "space_group": "Pbca", "property": "one free layer's structure and bands, and the energy to peel it off the crystal", "method": {"name": "r²SCAN+U+rVV10 (U = 2.3 eV on Co), with HSE06 for the gap that is marked so", "program": "dft", "known_error": "Layers with moments or a Hubbard U are all but untested against measurement, and in our tests of r²SCAN+rVV10 on others its exfoliation energies lay within the wide scatter of measurements for three crystals and 35% under the one measurement for a fourth, the gaps of 11 monolayers were on average a fifth narrower than tunnelling spectra give on a substrate (which itself narrows them), and the ionisation energies of three dichalcogenides were within 0.15 eV of the usual values on a substrate, so that with the narrow gaps their affinities came out 0.4 to 0.6 eV too large, while wide-gap BN's ionisation energy was 1.5 eV too small. Those tests were all without HSE06."}, "notes": ["X lies along the layer's a, and Y along its b.", "The layer's gap and levels depend on the Hubbard U, and on the program: in our tests on three such layers, two programs' gaps differed by 0.03 to 0.5 eV.", "The layer's values leave out spin–orbit coupling.", "The free layer keeps the order of spins that it has within the crystal, and no other was tried.", "The shortest contact between the crystal's layers is H–O.", "The layer was relaxed with about 14 Å of vacuum between its images, keeping its symmetry, and wasn't tested for distortions or unstable vibrations. Its cell is converged to about 0.3% by its stress, with any steps made between relaxations in fixed cells.", "The space group and the ground state are the bulk crystal's, as are the sizes of the errors in the later notes, though their warnings about the method hold for the layer too.", "The remaining notes are on the crystal's structure and ground state.", "In our tests on oxides, the gap in r²SCAN with a U missed measured ones by 0.5 eV on average, and was about as often too wide as too narrow.", "r²SCAN+U+rVV10 can choose the wrong magnetic order, or give one to a crystal that really has none."], "caution": "Some of these results are doubtful; see the notes after them.", "structure": {"free_layer": {"layer_group_in_its_standard_setting": "p2_1/b11", "cell": {"a": 7.475, "b": 9.302, "gamma": 90.02}, "columns": ["element", "x", "y", "height_Å", "moment_within_its_sphere_μB"], "atoms": [["Co", 0.3867, 0.1493, -0.057, -2.62], ["Co", 0.8867, 0.3507, -0.057, 2.62], ["Co", 0.1133, 0.6493, 0.057, 2.62], ["Co", 0.6133, 0.8507, 0.057, -2.62], ["H", 0.2914, 0.4963, -2.931, 0.0], ["H", 0.7913, 0.0037, -2.931, 0.0], ["H", 0.6421, 0.211, -2.781, 0.0], ["H", 0.142, 0.289, -2.78, 0.0], ["H", 0.2292, 0.9437, -1.401, 0.0], ["H", 0.7293, 0.5563, -1.401, 0.0], ["H", 0.0855, 0.0697, -1.254, 0.0], ["H", 0.5855, 0.4302, -1.254, 0.0], ["H", 0.4145, 0.5698, 1.254, 0.0], ["H", 0.9146, 0.9303, 1.254, 0.0], ["H", 0.2707, 0.4437, 1.401, 0.0], ["H", 0.7708, 0.0563, 1.401, 0.0], ["H", 0.858, 0.711, 2.78, 0.0], ["H", 0.3579, 0.789, 2.781, 0.0], ["H", 0.2087, 0.9963, 2.931, 0.0], ["H", 0.7086, 0.5037, 2.931, 0.0], ["P", 0.2289, 0.3941, -2.012, 0.0], ["P", 0.7289, 0.1059, -2.012, 0.0], ["P", 0.2711, 0.8941, 2.012, 0.0], ["P", 0.7711, 0.6059, 2.012, 0.0], ["O", 0.2129, 0.0474, -1.355, -0.02], ["O", 0.7129, 0.4525, -1.355, 0.02], ["O", 0.3886, 0.3284, -1.306, -0.02], ["O", 0.8887, 0.1716, -1.306, 0.02], ["O", 0.0876, 0.4644, -1.128, 0.04], ["O", 0.5875, 0.0356, -1.128, -0.04], ["O", 0.4125, 0.9644, 1.128, -0.04], ["O", 0.9124, 0.5356, 1.128, 0.04], ["O", 0.1114, 0.8284, 1.306, 0.02], ["O", 0.6114, 0.6716, 1.306, -0.02], ["O", 0.2871, 0.5475, 1.355, 0.02], ["O", 0.7871, 0.9526, 1.355, -0.02], ["Cl", 0.3729, 0.7338, -1.252, 0.0], ["Cl", 0.873, 0.7662, -1.252, 0.0], ["Cl", 0.127, 0.2338, 1.252, 0.0], ["Cl", 0.6271, 0.2662, 1.252, 0.0]], "relaxed_in": "r²SCAN+U+rVV10 (U = 2.3 eV on Co)"}, "bulk_crystal": {"cell": {"a": 7.392, "b": 12.852, "c": 9.408}, "sites": [["Co", "8c", 0.1164, 0, 0.145], ["H", "8c", 0.0707, 0.5885, 0.0775], ["H", "8c", 0.1364, 0.7154, 0.284], ["H", "8c", 0.1989, 0.5902, 0.9407], ["H", "8c", 0.202, 0.2265, 0.4854], ["P", "8c", 0.2262, 0.656, 0.387], ["O", "8c", 0.0835, 0.5891, 0.4619], ["O", "8c", 0.118, 0.0958, 0.3205], ["O", "8c", 0.1965, 0.594, 0.0438], ["Cl", "8c", 0.1235, 0.1042, 0.7355]], "relaxed_in": "r²SCAN+U+rVV10 (U = 2.3 eV on Co)", "starting_structure": "a measured one from the Crystallography Open Database"}}, "values": {"exfoliation_energy_meV_per_Å2": 16.9, "exfoliation_energy_meV_per_atom": 29, "layer_band_gap_eV": 3.73, "layer_gap_is_direct": null, "layer_least_direct_gap_eV": 3.74, "layer_least_direct_gap_at": "Y", "layer_band_gap_hse06_eV": 4.84, "layer_ionisation_energy_eV": 6.1, "layer_electron_affinity_eV": 2.37, "layer_magnetic_order": "antiferromagnetic", "layer_thickness_between_outermost_nuclei_Å": 5.86, "layer_strain_when_freed_percent": {"least": -1.1, "greatest": 1.1}, "layer_spacing_in_the_crystal_Å": 6.43, "shortest_contact_between_layers_Å": 2.49}, "ground_state": {"method": "r²SCAN+U+rVV10", "program": "dft", "energy_above_hull_meV_per_atom": 15, "magnetic_order": "antiferromagnetic"}, "notes_on_the_results": {"notes": ["The layer's gap comes out indirect, with its valence top at a point 0.3 of the way from Γ to S and its conduction bottom at Y, but by under 0.1 eV, too little for the method to settle.", "In HSE06, by the DFT code, at the same positions and without spin–orbit coupling, the layer's gap is 4.84 eV. The crystal's gap in HSE06 is 4.82 eV.", "Its electrons with a Hubbard U keep the orbitals that they fill in the crystal.", "The remaining notes are on the crystal's structure and ground state.", "The lowest calculated mixture of competing phases rests on the fitted energy of Co, with which that metal's compounds are usually off by 0.1 eV for each of its atoms, and seldom by over 0.3. Alloys and other metal-rich compounds of Co are left out in r²SCAN+U+rVV10, and one of them might lower the mixture."]}, "run_times": {"this_property": ["r²SCAN+U+rVV10 single point, 7 runs (spin-polarised): from 30 s to 92 s (both of those: 80 atoms, 3×3×3 k-mesh) on 16 vCPUs, summing to 6.9 min.", "r²SCAN+U+rVV10 relaxation in a fixed cell, 6 runs (spin-polarised): from 41 s (40 atoms, 9 k-points, cell with vacuum, 5 steps) to 1.8 min (80 atoms, 3×3×3 k-mesh, 7 steps) on 16 vCPUs (AMD EPYC), summing to 6.2 min.", "r²SCAN+U+rVV10 single point with band energies, 3 runs (40 atoms, 9 k-points, spin-polarised, cell with vacuum): from 2.6 min (bands at 34 k-points) to 3.6 min (bands at 71 k-points) on 16 vCPUs (AMD EPYC), summing to 9.3 min.", "HSE06 single point with band energies (40 atoms, 4 k-points, bands at 3 k-points, spin-polarised, cell with vacuum): 4.5 min on 32 vCPUs (Intel Xeon).", "HSE06 single point (80 atoms, 8 k-points, spin-polarised): 84 s on 32 vCPUs (AMD EPYC).", "Together these used 9.2 vCPU-hours."]}}